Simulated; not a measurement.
{"formula": "Ca3N2", "space_group": "C2/m", "property": "lattice thermal conductivity", "of": {"temperature_K": 300}, "method": {"name": "the phonons' Boltzmann equation with three-phonon, four-phonon and isotope scattering, and wave-like tunnelling between branches, on forces from r²SCAN", "program": "The DFT code, phono3py 4.13 and FourPhonon 1.3, with our own scripts for the force constants", "known_error": "In our test of r²SCAN near 300 K on 7 crystals with such strongly damped phonons, it was typically a factor of 1.4 from the measured value, and mostly too low."}, "notes": ["The conductivity is a mean over directions, for the perfect lattice as it is at 0 K, whether or not that survives to this temperature.", "The force constants were fitted to the forces in 92 randomly displaced supercells, with Born charges found by perturbation theory with r²SCAN.", "The strongest bonds set the cubic forces' share, which says little of a loosely held atom.", "The carriers' medians are weighted by the heat that each mode carries, and that of the free path needn't be the product of the other two. These medians follow whichever modes still carry the heat, so more scattering can raise them.", "Branches are counted from the lowest at each wavevector.", "The phonons' mesh has 450 wavevectors, and a listed mode's share of the heat is that of all its equivalent wavevectors together. The modes nearest Γ also stand for the longer waves that the mesh misses, so their shares, and those of the lowest frequencies, depend on the mesh.", "Tunnelling between branches is in the conductivity, and is left out of the shares of the heat and of the medians.", "An element's sites are numbered in the order in which the structure lists them.", "Wavevectors q are in the reciprocal axes of the conventional cell.", "The remaining notes are on the crystal's structure and ground state.", "A real form can lie above another if it is made at high pressure or temperature. DFT can also misrank two forms, as r²SCAN puts rutile above anatase, and hcp Co above bcc.", "The gap in r²SCAN is typically 20 to 30% too narrow, by our tests."], "caution": "Some of these results are doubtful; see the notes after them.", "structure": {"cell": {"a": 14.872, "b": 3.777, "c": 9.299, "beta": 100.51}, "sites": [["Ca", "2a", 0, 0, 0], ["Ca", "4i", 0.0302, 0, 0.6597], ["Ca", "4i", 0.2904, 0, 0.3791], ["Ca", "4i", 0.3278, 0, 0.0346], ["Ca", "4i", 0.3732, 0, 0.7216], ["N", "4i", 0.141, 0, 0.4881], ["N", "4i", 0.1825, 0, 0.1305], ["N", "4i", 0.4692, 0, 0.1885]], "relaxed_in": "r²SCAN", "starting_structure": "a calculated one from the Materials Project"}, "values": {"conductivity_W_per_m_K": 3.0, "conductivity_by_axis_W_per_m_K": {"a": 3.0, "b": 3.5, "c": 2.4}, "principal_conductivities_W_per_m_K": [2.3, 3.0, 3.5], "isotopically_pure_conductivity_W_per_m_K": 3.0, "conductivity_in_100_nm_grains_W_per_m_K": 2.6, "conductivity_by_axis_within_one_100_nm_grain_W_per_m_K": {"a": 2.7, "b": 3.0, "c": 2.2}, "frequency_below_which_heat_is_carried_in_100_nm_grains_cm-1": {"50%": 97, "90%": 285}, "percent_of_heat_by_the_lowest_three_branches_in_100_nm_grains": 48, "lattice_thermal_diffusivity_mm2_per_s": 1.4, "isochoric_heat_capacity_MJ_per_m3_K": 2.08, "heat_carriers": {"median_free_path_nm": 6.0, "median_speed_km_per_s": 3.2, "median_lifetime_ps": 1.9, "percent_of_heat_capacity_that_carries_half_the_heat": 1.7}, "frequency_below_which_heat_is_carried_cm-1": {"50%": 81, "90%": 255}, "percent_of_heat_by_frequency_cm-1": {"0 to 50": 25, "50 to 100": 33, "100 to 150": 12, "150 to 200": 10, "200 to 250": 9, "250 to 300": 3, "300 to 350": 3, "350 to 400": 2, "over 400": 3}, "percent_of_heat_by_branch": {"1": 14, "2": 25, "3": 16, "4": 5, "5": 3, "6": 3, "7 to 45": 35}, "modes_that_carry_the_most_heat": [{"branch": 2, "at": "q = (0, 1/15, 0)", "equivalent_wavevectors": 2, "frequency_cm-1": 28, "speed_km_per_s": 4.8, "lifetime_ps": 38, "percent_of_heat": 3.9}, {"branch": 2, "at": "q = (1/3, 0, 0)", "equivalent_wavevectors": 2, "frequency_cm-1": 35, "speed_km_per_s": 4.6, "lifetime_ps": 21, "percent_of_heat": 2.9}, {"branch": 3, "at": "q = (1/3, 1/15, 0)", "equivalent_wavevectors": 4, "frequency_cm-1": 69, "speed_km_per_s": 6.9, "lifetime_ps": 4.4, "percent_of_heat": 2.1}, {"branch": 1, "at": "q = (0, 1/15, 1/5)", "equivalent_wavevectors": 4, "frequency_cm-1": 35, "speed_km_per_s": 4.4, "lifetime_ps": 10, "percent_of_heat": 2.0}, {"branch": 3, "at": "q = (0, 1/15, 0)", "equivalent_wavevectors": 2, "frequency_cm-1": 41, "speed_km_per_s": 6.8, "lifetime_ps": 9.6, "percent_of_heat": 2.0}, {"branch": 3, "at": "q = (1/3, 1/15, −1/5)", "equivalent_wavevectors": 4, "frequency_cm-1": 72, "speed_km_per_s": 6.1, "lifetime_ps": 4.8, "percent_of_heat": 1.7}, {"branch": 2, "at": "q = (0, 1/15, 1/5)", "equivalent_wavevectors": 4, "frequency_cm-1": 40, "speed_km_per_s": 4.5, "lifetime_ps": 7.7, "percent_of_heat": 1.5}, {"branch": 3, "at": "q = (0, 0, 1/5)", "equivalent_wavevectors": 2, "frequency_cm-1": 51, "speed_km_per_s": 6.5, "lifetime_ps": 5.6, "percent_of_heat": 1.4}], "heat_capacity_weighted_anharmonic_linewidth_percent_of_frequency": 4.2, "cubic_forces_at_classical_thermal_displacements_percent_of_harmonic": 15, "four_phonon_percent_of_heat_carrying_phonons_scattering": 13, "tunnelling_percent_of_conductivity": 24}, "ground_state": {"method": "r²SCAN", "program": "dft", "energy_above_hull_meV_per_atom": 39, "magnetic_order": "none"}, "notes_on_the_results": {"notes": ["The direction of the lowest principal value lies 5° from the normal to a and b.", "The conductivity would be 12% higher without four-phonon scattering, and unchanged in the relaxation-time approximation.", "Our own correction for the longest sound waves, which phono3py's mesh samples poorly, gives 9% of the conductivity.", "The grains' walls are taken to scatter every phonon. The conductivity in grains includes 0.71 W/(m K) of tunnelling, which was calculated again with the walls' scattering added to the modes' widths. The values by axis within one grain include tunnelling.", "Tunnelling isn't calculated again for the mean values without four-phonon scattering and with one isotope of each element, but is held at 0.71 W/(m K).", "By the fitted force constants, the lowest optical mode at Γ is 80 cm⁻¹, moving the atoms mostly along b, with 86% of its kinetic energy on Ca (40% on Ca2 and 39% on Ca5) and 14% on N (13% on N3); and the lowest mode of the waves that double the cell, at q = (0, 0, 1/2), is 40 cm⁻¹, moving the atoms mostly along b, with 86% of its kinetic energy on Ca (31% on Ca4 and 19% on Ca5) and 14% on N. Under 40 cm⁻¹ the fit can be off by tens of cm⁻¹, and can hide a weak instability. A mode can be low because its atoms are heavy, so these shares needn't show which atom is held most loosely.", "At 300 K its phonons are strongly damped. Heat then also shifts their frequencies, which is left out, and can change the value by a third or more.", "A separate calculation of its harmonic spectrum, by frozen waves, found no imaginary mode at its own wavevectors.", "The remaining notes are on the crystal's structure and ground state.", "The crystal lies 39 meV per atom above another structure of this formula, one from the Materials Project in space group Ia-3."]}, "run_times": {"this_property": ["Drawing of randomly displaced supercells: 2 s on 4 vCPUs (AMD EPYC).", "r²SCAN single point, 96 runs: from 6 s (45 atoms, 2×2×2 k-mesh) to 47 s (75 atoms, 18 k-points) on 16 vCPUs, summing to 31 min.", "r²SCAN DFPT permittivity and Born charges with their ground state (15 atoms, 60 k-points, further k-points of its own for the field's response): 21 s on 16 vCPUs (AMD EPYC).", "phono3py and FourPhonon, phonon Boltzmann transport with three-phonon scattering and randomly sampled four-phonon processes, after a fit of force constants to given forces (15 atoms, 450 three-phonon q-points): 4.0 min on 16 vCPUs (Intel Xeon).", "Together these used 9.4 vCPU-hours."]}}